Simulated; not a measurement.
{"formula": "EuCdPb", "space_group": "P6_3mc", "property": "band gap", "method": {"name": "HSE06, without phonons or spin–orbit coupling", "program": "dft", "known_error": "In our tests HSE06 closed several narrow gaps, of up to 0.3 eV, and an optical one of 0.75 eV. A zero can also be false where the real crystal has a lower symmetry."}, "notes": ["The remaining notes are on the crystal's structure and ground state.", "r²SCAN puts Eu's filled 4f levels too high, which narrows the gap of a compound of divalent Eu or closes it, and its volume can be 5% too small.", "r²SCAN can choose the wrong magnetic order in a metal."], "caution": "The crystal's structure or ground state is in some doubt; see the notes after the results.", "structure": {"cell": {"a": 5.025, "c": 7.967}, "sites": [["Eu", "2a", 0, 0, 0], ["Cd", "2b", "1/3", "2/3", 0.2009], ["Pb", "2b", "1/3", "2/3", 0.7917]], "relaxed_in": "r²SCAN", "starting_structure": "a calculated one from the Materials Project"}, "values": {"band_gap_eV": 0.0}, "ground_state": {"method": "r²SCAN", "program": "dft", "energy_above_hull_meV_per_atom": 0, "band_gap_eV": 0.0, "band_gap_with_spin_orbit_eV": 0.0, "magnetic_order": "ferromagnetic", "kind_of_order_is_decided_in_this_method": false}, "notes_on_the_results": {"notes": ["The valence and conduction bands overlap, by at least 0.60 eV.", "Neither spin has a gap at the Fermi level in HSE06.", "The remaining notes are on the crystal's structure and ground state.", "Learned potentials relaxed some other structures of this formula and put them higher, and DFT didn't calculate them, so one may still be lower.", "The magnetic order is undecided, since the lowest states are too close to rank with confidence.", "Spin–orbit coupling takes the ground state's density of states at the Fermi level from 0.13 to 0.20 per eV per atom."]}, "run_times": {"this_property": ["HSE06 single point with band energies, 2 runs (6 atoms, 108 k-points, bands at 4 k-points, spin-polarised): 2.8 min each on 16 vCPUs (AMD EPYC).", "PBEsol+U single point, 2 runs (6 atoms, 18 k-points, spin-polarised): 7 s each on 4 vCPUs (AMD EPYC).", "PBEsol+U search for the lowest filling of the orbitals (6 atoms, 18 k-points, spin-polarised, light settings): 13 s on 4 vCPUs (AMD EPYC).", "Together these used 91 vCPU-minutes."]}}